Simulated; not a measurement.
{"formula": "Li4Sr3Si2N6", "space_group": "C2/m", "property": "relaxed structure and formation energy", "method": {"name": "r²SCAN", "program": "dft", "known_error": "On compounds other than oxides and halides in our tests, it missed measured formation enthalpies by 0.06 eV per atom and volumes by 1.6% on average. Its competing phases and elements may have used any of our builds. Put on one zero, their energies agreed within 0.13 meV per atom in nine of ten, but about one magnetic run in fifty ended in another state."}, "notes": ["A learned potential took the relaxation's first steps, and DFT finished it. No distortion of lower symmetry was looked for, except any that an order of spins or orbitals brings, so the crystal may be unstable against one.", "The hull is built from a list of measured and predicted phases of these elements, in the same method. Most of those were relaxed by a learned potential and then loosely by DFT, which in a few left the potential's cell as it was.", "A label such as Sr1 counts that element's sites, in the structure's order.", "The formation energy is relative to bcc Li, fcc Sr (ferromagnetic in r²SCAN, unlike the real metal; the moments lower that metal by about 8 meV per Sr atom), diamond Si and N₂ molecules.", "Our list of phases has no other structure of this formula, so none was compared.", "The gap in r²SCAN is typically 20 to 30% too narrow, by our tests."], "structure": {"cell": {"a": 6.116, "b": 9.649, "c": 6.193, "beta": 89.73}, "sites": [["Li", "8j", 0.1382, 0.324, 0.1206], ["Sr", "2a", 0, 0, 0], ["Sr", "4h", 0, 0.1919, 0.5], ["Si", "4i", 0.39, 0, 0.3277], ["N", "4i", 0.3185, 0, 0.6212], ["N", "8j", 0.1991, 0.3499, 0.7956]], "relaxed_in": "r²SCAN", "before_relaxation": {"source": "a calculated one from the Materials Project", "space_group": "C2/m", "cell": {"a": 6.167, "b": 9.751, "c": 6.255, "beta": 90.03}, "sites": [["Li", "8j", 0.1379, 0.324, 0.1219], ["Sr", "2a", 0, 0, 0], ["Sr", "4h", 0, 0.1914, 0.5], ["Si", "4i", 0.3887, 0, 0.3281], ["N", "4i", 0.3191, 0, 0.6212], ["N", "8j", 0.2011, 0.3503, 0.7949]]}}, "values": {"formation_energy_eV_per_atom": -1.07, "energy_above_hull_meV_per_atom": 0, "cohesive_energy_eV_per_atom": 4.39, "band_gap_eV": 2.54, "gap_is_direct": false, "least_direct_gap_eV": 2.56, "density_g_per_cm3": 3.91, "volume_Å3_per_atom": 12.18, "magnetic_order": "none", "dimensions_of_bonding": 3, "is_polar": false, "nearest_neighbours_Å": {"Si–N": 1.73, "Li–N": 2.02, "Sr–N": 2.62}, "neighbours": {"Li": "4 N at 2.02 to 2.35 Å and 1 Li at 2.26 Å [LiN₄, with angles of 82 to 124°]", "Sr1": "6 N (4 at 2.67 and 2 at 3.04 Å) and 4 Li at 2.88 Å", "Sr2": "6 N (2 at 2.62, 2 at 2.68 and 2 at 2.79 Å) and 2 Li at 2.80 Å [2 more N at 3.26 Å]", "Si": "4 N (2 at 1.73, 1 at 1.81 and 1 at 1.87 Å) [SiN₄ tetrahedron, angles 93 to 114°]", "N1": "2 Si at 1.81 and 1.87 Å (87° apart), 2 Li at 2.35 Å and 3 Sr (2 at 2.79 and 1 at 3.04 Å)", "N2": "1 Si at 1.73 Å, 3 Li (1 at 2.02, 1 at 2.06 and 1 at 2.14 Å) and 3 Sr (1 at 2.62, 1 at 2.67 and 1 at 2.68 Å)"}, "shortest_distances_of_other_pairs_Å": {"Si–Si": 2.53, "Li–Si": 2.61, "Sr–Si": 3.14, "Sr–Sr": 3.26}, "lowest_mixture_of_other_formulas": [{"formula": "Sr5Si2N6", "space_group": "C2/c", "share_of_atoms": 0.52, "formation_energy_eV_per_atom": -1.197, "structure_is_from": "the Materials Project"}, {"formula": "Li5SiN3", "space_group": "C2/m", "share_of_atoms": 0.48, "formation_energy_eV_per_atom": -0.896, "structure_is_from": "our own calculations"}], "energy_above_that_mixture_meV_per_atom": -17}, "notes_on_the_results": {"notes": ["Through its 4 N, Li shares edges with 2 Li, 3 Sr and 1 Si, and corners with 3 Li (Li–N–Li 93 to 108°), 6 Sr and 3 Si. Through its 6 N, Sr1 shares edges with 4 Li, 4 Sr and 2 Si, and corners with 8 Li, 4 Sr (Sr–N–Sr 162°) and 4 Si. Through its 6 N, Sr2 shares edges with 4 Li, 5 Sr and 2 Si, and corners with 8 Li, 2 Sr (Sr–N–Sr 162°) and 4 Si. Through its 4 N, Si shares edges with 2 Li, 3 Sr and 1 Si, and corners with 6 Li and 6 Sr.", "The relaxed crystal is itself among the listed phases, one from the Materials Project, and the Materials Project or the COD lists a sample in its space group.", "No moments survive from a start with parallel spins.", "The band gap is indirect, from a point near k = (0.19, 1, −0.29) to the zone-boundary point k = (0, 1, 0). The least direct gap lies at the zone-boundary point k = (0, 1, 0). Here k is in the reciprocal axes of the conventional cell."]}, "run_times": {"relaxation_and_ground_state": ["r²SCAN single point, 2 runs (15 atoms): 10 s (192 k-points) and 12 s (48 k-points, spin-polarised) on 4 vCPUs (AMD EPYC).", "r²SCAN relaxation (15 atoms, 48 k-points, 6 steps): 8 s on 4 vCPUs (AMD EPYC).", "r²SCAN single point with band energies (15 atoms, 48 k-points, bands at 111 k-points): 7 s on 16 vCPUs (AMD EPYC).", "r²SCAN single point with band energies, 2 runs (15 atoms, 48 k-points): 6 s (bands at 25 k-points) and 7 s (bands at 20 k-points) on 4 vCPUs (AMD EPYC).", "Together these used 4.7 vCPU-minutes."]}}